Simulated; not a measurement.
{"formula": "LiIn", "space_group": "Fd-3m", "property": "the elastic constants, and the bulk, shear and Young's moduli", "method": {"name": "small strains, starting from the crystal as relaxed in RPBE", "program": "our DFT code", "run_in": "RPBE", "as_run": ["Our DFT code strained the relaxed crystal, in RPBE."], "by_quantity": ["elastic constant C₁₁, elastic constant C₁₂, elastic constant C₁₃, elastic constant C₃₃, elastic constant C₄₄, elastic constant C₆₆: RPBE; from a calculation that gave no moduli"], "in_general": "The cell is strained slightly along each independent direction, its atoms are relaxed, and the elastic constants are read from the stresses, in the ground state's own method and magnetic order. The moduli are Hill's means for a dense polycrystal at 0 K. They say how a perfect crystal gives at first, and nothing of when it yields or breaks. Our DFT code, VASP or ABINIT gives the forces and stresses, and our own scripts fit the constants to them. Outside our DFT code they also relax the atoms, and they correct VASP's stress for its cutoff."}, "notes": ["Our DFT code strained the relaxed crystal, in RPBE."], "caution": "Some of these results are doubtful; see the notes after them.", "values": {"bulk_modulus_in_GPa": null, "shear_modulus_in_GPa": null, "Young's_modulus_in_GPa": null}, "structure": {"origin_choice": 2, "cell": {"a": 7}, "sites": [["Li", "8a", 0.125, 0.125, 0.125], ["In", "8b", 0.375, 0.375, 0.375]], "relaxed_in": "RPBE", "starting_structure": "a measured one from the Crystallography Open Database"}, "notes_on_the_results": {"notes": ["Elastic constants in GPa (atoms relaxed under strains of about 2%): C₁₁ = 29.8, C₁₂ = 28.9, C₄₄ = 21.5.", "Hill's mean would give a bulk modulus of 29.2 GPa and a shear modulus of 7.1 GPa. Those may be far off, and don't count as results, since a strain in the proportions ε₁ = ε₂ = −0.5, ε₃ = 1 costs too little to tell whether the crystal is mechanically stable."]}, "run_times": {"this_calculation": ["Our DFT code, RPBE relaxation in a fixed cell for the elastic constants, 2 runs (4 atoms, 15×15×15 k-mesh, 3 steps): 6 to 13 s each on 16 vCPUs."]}}